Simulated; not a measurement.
{"film": "amorphous In–Ga–Zn oxide (In:Ga:Zn = 3:1:1)", "defect": "an oxygen vacancy", "method": "Plane-wave PAW DFT in VASP 6.6.1, with the potentials In_d, Ga_d_GW, Zn, O and H, at 450 eV, in a periodic amorphous cell of about 72 metal atoms, made self-consistent at the one k-point (¼, ¼, ¼). Each run begins with a rough one in PBEsol, which in a charged cell gives a BRMIX warning, as it starts from neutral atoms. Every run is a single point at a structure that r²SCAN relaxed in our DFT code, in a cell that a learned potential had quenched. A defect's structure is a minimum from a search about one site. It needn't be the lowest there, nor its charge the stable one. The cell has one defect for about 100 O, and a uniform background cancels any charge. Its O are matched to the perfect film's by the least movement, which also names any vacant site, and a distance from the defect is from the nearest of that site and its H. r²SCAN and LAK are meta-GGAs, and HSE06 is a screened hybrid. A hyperfine coupling, as ESR or ENDOR sees it, is between the cell's one unpaired electron and a nucleus, with the atoms at rest, scalar relativity and no spin–orbit coupling. It has an isotropic (Fermi contact) part and a dipolar one, and its principal values include both. The core's polarisation is included for O, and left out for the metals. The nuclear g-factors are 5.586 for ¹H, −0.758 for ¹⁷O, 1.231 for ¹¹⁵In, 1.344 for ⁶⁹Ga and 0.350 for ⁶⁷Zn, from PySCF's table. An atom's spin is that within its own sphere, so the atoms' spins add up to less than one, and H's small sphere holds only about 37% of a neutral H atom's. The spread is the share of the atoms over which the spin lies, by the participation ratio of their spins' sizes. The pattern's standard deviation is that in field of all the ESR lines together, resolved splittings included, from the couplings of all the cell's In, Ga and H, taken as those isotopes, over all directions, at a g of 2 and in a much greater field. It isn't one line's width, and where one nucleus gives most of it, ESR may see separate lines. In, Ga and Zn count as bonded to O within 2.65, 2.35 and 2.5 Å, and to H within 2.45, 2.2 and 2.25, and H to O within 1.3. Sites with no such form, which can be most of them, give no value. Two sites that lead to one form count once, and a quantity is over those that have it in all its methods.", "film's_making": "The film is modelled by 8 cubic, periodic and stoichiometric cells of 168 atoms, with no surface and no hydrogen of their own. A learned potential cooled each from a melt, at 10 K/ps from 1,900 to 700 K, at no pressure. r²SCAN relaxed the cells to zero pressure, though a cube keeps a shear stress of about 1 GPa, and aged them: it put a vacancy (neutral, and +2) or a proton at each O, or a hydride beside each metal atom, relaxed, undid that and relaxed again, and kept any form that was over 0.04 eV lower with no O–O or metal–metal bond. A wider search can still find lower ones. A sputtered or ALD film isn't made so, and its structure may differ.", "known_errors": "Such a form is almost never the stable one, and many sites have none. Of about 2,100, 99% lay over the mean of the two neighbouring charges in HSE06, and a neutral H atom by 1.7 to 3.2 eV. In eight small radicals in r²SCAN, each element's largest principal values were on average within 3% of those of PySCF with all electrons. In another, whose spin lies in a p orbital of O, r²SCAN's isotropic part there was 50% too large, and HSE06's 4%. At a Zn with spin in its d shell, the core's term that is left out can exceed the isotropic coupling. In six defects' cells in r²SCAN, four k-points moved the largest isotropic coupling by at most 3%, though in three the gap closed, so a larger cell, which wasn't tried, might not hold the electron so. LAK's and HSE06's values are at r²SCAN's structure, and would differ at their own. No second code has repeated a film.", "lab_check": "Against the largest principal values at ten nuclei, of interstitial Zn in ZnSe, H in CaF₂, muonium in MgO and the radicals ZnH, GaO and InO, HSE06's median miss was 5%, with eight within 30%, which passes our bars of 15% and three quarters. r²SCAN's was 5%, and LAK's 6%. But the only Ga and In among them, in GaO and InO, were 46 and 68% too small in HSE06, 30 and 44% in r²SCAN, and 10 and 12% in LAK. We found no measured coupling of a vacancy, or in a film.", "summary_of": "Hyperfine couplings", "density_g/cm³": 6.27, "cells": 8, "the standard deviation of the whole ESR pattern at charge +1, in mT": {"values": 19, "how_many_of_those_are_of_a_form_that": {"is shallow in r²SCAN, and may ionise in a larger cell": 11, "relaxes to another structure in HSE06": 4, "lies over another that a wider search found at its site": 2}, "mean": {"r²SCAN": 240.3, "LAK": 243.5, "HSE06": 259.5}, "standard_deviation": {"r²SCAN": 131.1, "LAK": 141.9, "HSE06": 138.7}, "least": {"r²SCAN": 82.6, "LAK": 79.1, "HSE06": 83.7}, "most": {"r²SCAN": 656.6, "LAK": 698.8, "HSE06": 682.1}}, "¹¹⁵In's isotropic coupling at the metal with the most spin at charge +1, in MHz": {"values": 16, "how_many_of_those_are_of_a_form_that": {"is shallow in r²SCAN, and may ionise in a larger cell": 8, "relaxes to another structure in HSE06": 3, "lies over another that a wider search found at its site": 2}, "mean": {"r²SCAN": 2424, "LAK": 2481, "HSE06": 2635}, "standard_deviation": {"r²SCAN": 1302, "LAK": 1416, "HSE06": 1357}, "least": {"r²SCAN": 1172, "LAK": 1148, "HSE06": 1261}, "most": {"r²SCAN": 6395, "LAK": 6808, "HSE06": 6645}, "mean_by_the_atom's_neighbours,_or_for_a_hydroxyl's_H_by_its_O's": {"4 O (12 values)": {"r²SCAN": 2352, "LAK": 2391, "HSE06": 2565}, "5 O (3 values)": {"r²SCAN": 1391, "LAK": 1396, "HSE06": 1578}}}}